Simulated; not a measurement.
{"formula": "Fr3CrF6", "space_group": "Fm-3m", "property": "effective masses", "method": {"name": "r²SCAN+U without spin–orbit coupling or phonons, as the bare bands' conductivity masses, averaged over each edge's carriers at 300 K", "program": "The DFT code and BoltzTraP2 26.3.1"}, "notes": ["The distance to the next band is the least at one k-point, among the states within 0.1 eV of the edge.", "A density-of-states mass is that of one band with both spins which would hold as many carriers.", "The moments are held in their order, which a real crystal may have lost at 300 K. Another order, even of nearly the same energy, can halve or double a heavy mass.", "Values are capped at 50 mₑ. A heavier mass is only rough, and the interpolation's noise can make it far too light.", "These masses can depend strongly on the U, and with the same U two codes differed by a quarter in one of our tests. Real carriers in such a crystal may hop as small polarons, which are left out.", "Coordinates of k are in the reciprocal axes of the conventional cell.", "The remaining notes are on the crystal's structure and ground state.", "Nearly all the compounds of Fr from which the hull is built are copies of like elements' compounds, so a missing competing phase is likelier than usual.", "In our tests on five chlorides and bromides, the gap in r²SCAN with a U was up to 1.5 eV too narrow. We have tested no fluoride, whose gap may be several eV too narrow.", "r²SCAN+U can choose the wrong magnetic order, or give one to a crystal that really has none."], "caution": "Some of these results are doubtful; see the notes after them.", "structure": {"cell": {"a": 9.582}, "sites": [["Fr", "4a", 0, 0, 0], ["Fr", "8c", 0.25, 0.25, 0.25], ["Cr", "4b", 0.5, 0.5, 0.5], ["F", "24e", 0.2996, 0, 0]], "relaxed_in": "r²SCAN+U (U = 1 eV on Cr)", "starting_structure": "a guess, made by putting other elements into another crystal's structure, with its cell estimated from like compounds, by learned potentials and a fit to DFT's volumes"}, "values": {"electron_mass_mₑ": 3.6, "electron_density_of_states_mass_mₑ": 6.1, "effective_density_of_conduction_states_at_300_K_per_cm3": 3.8e+20, "conduction_bottom_at": "X", "distance_to_the_next_conduction_band_of_its_spin_eV": 0.0, "distance_to_the_conduction_bottom_of_the_other_spin_eV": 0.16, "hole_mass_mₑ": "over 50", "hole_density_of_states_mass_mₑ": 46, "effective_density_of_valence_states_at_300_K_per_cm3": 7.9e+21, "valence_top_at": "near k = (0.45, 0.02, 0.02)", "distance_to_the_next_valence_band_of_its_spin_eV": 0.0, "distance_to_the_valence_top_of_the_other_spin_eV": 2.32}, "ground_state": {"method": "r²SCAN+U", "program": "dft", "energy_above_hull_meV_per_atom": 0, "magnetic_order": "ferromagnetic", "kind_of_order_is_decided_in_this_method": false}, "notes_on_the_results": {"notes": ["The valence band comes within 0.02 eV of its top at X too.", "Holes, whose edge lies at a point near k = (0.45, 0.02, 0.02): 99 mₑ in all directions. Their band comes within 0.02 eV of that edge at X, where the gap counts as direct. Their density-of-states mass, that of one band with both spins which would hold as many carriers as all their valleys do, is 46.3 mₑ. Two bands of one spin meet at the edge, to within 5 meV. The other spin's edge lies about 2.32 eV lower.", "HSE06 puts the conduction bottom at Γ, so the electrons' masses may differ from these.", "HSE06 puts the valence top at Γ, so the holes' masses may differ from these.", "The remaining notes are on the crystal's structure and ground state.", "The magnetic order is undecided, since the lowest states are too close to rank with confidence.", "The gap depends on the order: in r²SCAN+U and on the same k-points, another state, with opposed spins and no net moment, has a gap that is 0.12 eV wider."], "on_the_method": {"known_error": "We have no test on magnets or on bands as narrow as its electrons' and holes', whose masses depend strongly on the functional and the U, and whose real carriers often hop as small polarons."}}, "run_times": {"this_property": ["r²SCAN+U single point with band energies, 2 runs (10 atoms, 6×6×6 k-mesh, spin-polarised): 17 s (bands at 1 k-point) and 67 s (bands at 16 k-points) on 4 vCPUs.", "r²SCAN+U single point with band energies, 4 runs (10 atoms, 6×6×6 k-mesh, spin-polarised): from 25 s (bands at 84 k-points) to 57 s (bands at 320 k-points) on 16 vCPUs (Intel Xeon), summing to 2.8 min.", "BoltzTraP2, band interpolation and Boltzmann transport (10 atoms, 7 bands, 209 irreducible k-points): 6 s on 4 vCPUs (AMD EPYC).", "Together these used 50 vCPU-minutes."]}}